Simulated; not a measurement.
{"material": "amorphous Sn₅₆In₄₄ oxide", "family": "amorphous oxide semiconductors", "design": {"base": "In", "second": "Sn", "second_percent": 56, "third": null, "third_percent": 0, "fourth": null, "fourth_percent": 0}, "nominal_atomic_percent": {"In": 15.83, "O": 64.03, "Sn": 20.14}, "method": "One cell of this glass, which learned potentials quenched from the melt and DFT then relaxed. One cell's values scatter about the glass's. Springs kept the hot anions from pairing. So fast a quench leaves more disorder than a real glass has, and the composition may really crystallise or unmix. VASP then calculated the cells in r²SCAN+rVV10 at one k-point, without spin. A cell counts as relaxed if no force is over 0.15 eV/Å. A learned potential proposes how the ions follow a strain or a field, and directions in which it slides are pinned. That can leave one cell's modulus a fifth too high. The moduli are Voigt's averages, an upper bound. Neighbours are counted within 1.32 times the cation's usual distance to its three nearest anions, and their means are over the cations. The mean bond length averages each kind of bond's median. The formation energy is from the elements' crystals and molecules, whose runs had their own cutoff and k-meshes, with no correction. The electrons' responses are plain r²SCAN's. ε∞ is from our DFT code, by perturbation theory on a 3×3×3 mesh, with the cells as VASP had relaxed them. The ions' part of κ is VASP's, with Born charges from a finite field at one k-point. The spectrum is VASP's, of independent electrons on a 3×3×3 mesh, with the empty bands raised by HSE06's shift. Tauc's line is fitted where α is 30,000 to 200,000 per cm, and no gap is given where it ends well below the cells' lowest transitions. The index is at 633 nm, from our DFT code's ε∞, with that spectrum's dispersion.", "check_against_measurements": {"summary": "Against measurements on dense films and bulk glasses of oxides and oxynitrides, this method's mean error, and its root-mean-square error in a change, were: density 1% low and 5% (45 cases); Young's modulus 18% low and 21% (29 cases); index 1% high and 3% (34 cases); dielectric constant κ 3% low and 37% (76 cases); Tauc gap 13% low and 23% (31 cases, and 1 with no value). Over amorphous materials of all sorts, they were 1% high and 2% for 50 bond lengths, and 1% high and 13% for 53 coordination numbers. No formation energy or thermal conductivity was compared. Those cases had ε∞ from VASP's finite field at one k-point, so the index and κ with our DFT code's ε∞ haven't been compared with measurements.", "properties": {"density": {"bar": "met", "least_change_taken_as_resolved": "12%"}, "Young's modulus": {"bar": "missed, with an error in a change of 21% (23% among films), against a bar of 11% and 64% for predicting no change", "least_change_taken_as_resolved": "26%"}, "refractive index": {"bar": "missed, with an error in a change of 4.1% among films, against a bar of 3.5% and 19% for predicting no change", "least_change_taken_as_resolved": "7%"}, "dielectric constant κ": {"bar": "missed, with an error in a change of 37% (45% among films), against a bar of 15% and 90% for predicting no change", "least_change_taken_as_resolved": "57%"}, "mean bond length": {"bar": "missed, with an error in a change of 2.7% among films, against a bar of 2% and 22% for predicting no change", "least_change_taken_as_resolved": "4%"}, "mean coordination number": {"bar": "missed, with an error in a change of 13% (15% among films), against a bar of 10% and 69% for predicting no change", "least_change_taken_as_resolved": "17%"}}}, "atoms_in_the_cell": {"In": 16, "O": 64, "Sn": 20}, "density_g_per_cm3": 6.712, "youngs_modulus_gpa": 129.72, "mean_coordination": 5.778, "mean_bond_length_angstrom": 2.108, "formation_energy_ev_per_atom": -1.764, "static_dielectric_constant": 15.243, "refractive_index": 2.165, "bulk_modulus_gpa": 126.481, "shear_modulus_gpa": 48.801, "electronic_dielectric_constant": 4.412, "hse06_gap_between_levels_at_gamma_ev": 2.165, "failures": [], "structure_from_the_learned_potential": {"cubic_cell_side_angstrom": 10.908, "positions_angstrom": {"In": [[10.567, 1.042, 9.683], [3.238, 4.708, 2.351], [7.185, 0.939, 8.185], [7.286, 9.199, 2.524], [5.299, 8.962, 8.425], [9.003, 6.087, 0.941], [5.595, 7.403, 0.35], [6.429, 8.682, 5.624], [2.482, 1.318, 1.212], [3.171, 1.499, 8.273], [4.823, 3.575, 10.079], [10.01, 1.138, 1.992], [2.607, 6.708, 10.637], [9.972, 3.329, 7.154], [7.829, 0.913, 4.839], [4.525, 0.462, 3.834]], "O": [[7.352, 4.724, 5.009], [0.311, 8.885, 3.361], [10.605, 3.105, 2.844], [0.86, 2.19, 0.378], [1.73, 8.332, 8.082], [5.577, 0.922, 1.925], [6.781, 7.822, 9.469], [9.145, 7.974, 0.15], [3.199, 10.803, 5.323], [6.763, 9.89, 7.339], [7.122, 7.165, 1.808], [5.267, 1.484, 9.37], [4.986, 5.727, 9.989], [5.33, 7.572, 3.944], [8.638, 10.004, 5.347], [1.559, 5.953, 6.277], [0.93, 10.169, 6.116], [3.91, 8.277, 9.902], [8.013, 4.818, 2.386], [2.056, 4.984, 0.695], [5.363, 2.417, 4.163], [3.645, 10.312, 8.13], [4.563, 8.229, 6.625], [3.482, 0.019, 10.876], [6.601, 3.106, 0.326], [1.483, 0.368, 8.946], [6.354, 10.274, 4.137], [4.519, 5.049, 5.592], [3.299, 9.784, 2.814], [9.755, 8.219, 8.125], [9.27, 10.867, 8.144], [9.038, 10.112, 2.097], [10.874, 0.761, 4.108], [7.836, 5.319, 10.083], [0.843, 10.77, 1.731], [7.83, 7.441, 4.43], [9.708, 5.417, 7.409], [1.207, 5.791, 9.262], [2.876, 3.251, 9.409], [1.011, 3.073, 6.154], [9.067, 1.651, 0.192], [10.282, 10.067, 10.466], [0.129, 2.897, 8.809], [2.264, 8.287, 4.83], [10.47, 6.961, 2.127], [1.446, 8.421, 0.181], [2.162, 6.351, 3.244], [3.925, 6.878, 1.496], [7.148, 10.567, 9.914], [2.369, 3.892, 4.066], [7.129, 6.842, 6.956], [5.952, 4.119, 7.995], [8.374, 2.667, 8.534], [10.405, 7.618, 5.83], [10.06, 4.436, 0.113], [6.623, 1.735, 6.355], [10.024, 5.394, 4.537], [5.342, 4.762, 2.662], [5.801, 9.361, 1.051], [4.017, 2.974, 1.247], [7.914, 2.127, 3.053], [2.483, 1.341, 3.305], [9.193, 2.588, 5.41], [3.758, 2.725, 6.681]], "Sn": [[2.787, 9.226, 6.532], [2.314, 9.632, 9.722], [0.436, 6.976, 4.021], [3.502, 7.857, 3.241], [10.651, 8.965, 1.319], [6.006, 2.864, 2.259], [8.724, 6.298, 5.867], [8.672, 9.207, 9.574], [0.408, 6.768, 7.714], [8.442, 3.4, 10.39], [8.962, 3.781, 3.793], [6.621, 6.054, 3.457], [0.993, 2.461, 4.25], [5.636, 3.452, 6.028], [1.038, 3.931, 10.262], [10.034, 9.654, 6.643], [5.502, 0.186, 0.095], [1.549, 10.352, 3.912], [2.686, 4.364, 6.011], [6.597, 5.888, 8.647]]}}, "structure_relaxed_by_dft": {"cubic_cell_side_angstrom": 10.9, "positions_angstrom": {"In": [[10.553, 1.045, 9.681], [3.235, 4.703, 2.346], [7.171, 0.945, 8.178], [7.302, 9.18, 2.532], [5.292, 8.976, 8.423], [8.988, 6.082, 0.942], [5.591, 7.407, 0.349], [6.419, 8.673, 5.62], [2.48, 1.315, 1.211], [3.163, 1.5, 8.264], [4.811, 3.577, 10.072], [10.001, 1.142, 1.99], [2.62, 6.696, 10.618], [9.965, 3.32, 7.15], [7.83, 0.904, 4.834], [4.529, 0.46, 3.837]], "O": [[7.353, 4.723, 5.01], [0.34, 8.873, 3.348], [10.609, 3.105, 2.845], [0.854, 2.191, 0.383], [1.711, 8.332, 8.078], [5.581, 0.921, 1.924], [6.779, 7.828, 9.457], [9.13, 7.971, 0.155], [3.206, 10.797, 5.33], [6.739, 9.905, 7.315], [7.114, 7.15, 1.801], [5.257, 1.483, 9.37], [4.963, 5.734, 9.972], [5.321, 7.558, 3.95], [8.636, 9.979, 5.327], [1.556, 5.952, 6.283], [0.935, 10.161, 6.116], [3.904, 8.278, 9.895], [8.003, 4.802, 2.384], [2.057, 4.98, 0.693], [5.368, 2.416, 4.157], [3.635, 10.307, 8.122], [4.559, 8.212, 6.632], [3.48, 0.003, 10.874], [6.597, 3.128, 0.326], [1.481, 0.379, 8.956], [6.354, 10.263, 4.131], [4.52, 5.054, 5.59], [3.297, 9.775, 2.814], [9.736, 8.207, 8.114], [9.264, 10.868, 8.123], [9.043, 10.105, 2.095], [10.871, 0.759, 4.121], [7.832, 5.325, 10.056], [0.842, 10.767, 1.721], [7.829, 7.437, 4.415], [9.697, 5.412, 7.403], [1.191, 5.791, 9.265], [2.865, 3.257, 9.392], [1.009, 3.076, 6.153], [9.044, 1.647, 0.194], [10.291, 10.047, 10.441], [0.127, 2.898, 8.805], [2.276, 8.258, 4.842], [10.439, 6.958, 2.14], [1.446, 8.399, 0.188], [2.148, 6.342, 3.23], [3.929, 6.873, 1.498], [7.144, 10.553, 9.904], [2.378, 3.892, 4.068], [7.133, 6.851, 6.95], [5.95, 4.12, 7.986], [8.364, 2.667, 8.524], [10.391, 7.61, 5.817], [10.048, 4.43, 0.12], [6.629, 1.74, 6.345], [10.02, 5.381, 4.533], [5.336, 4.754, 2.664], [5.809, 9.354, 1.063], [4.017, 2.97, 1.241], [7.917, 2.12, 3.043], [2.492, 1.342, 3.308], [9.19, 2.576, 5.405], [3.757, 2.723, 6.676]], "Sn": [[2.788, 9.215, 6.529], [2.295, 9.624, 9.721], [0.429, 6.967, 4.017], [3.495, 7.848, 3.239], [10.647, 8.958, 1.317], [6.005, 2.864, 2.253], [8.715, 6.288, 5.856], [8.664, 9.192, 9.566], [0.399, 6.762, 7.713], [8.431, 3.402, 10.377], [8.961, 3.772, 3.79], [6.613, 6.045, 3.45], [1.003, 2.46, 4.25], [5.63, 3.449, 6.02], [1.034, 3.93, 10.259], [10.028, 9.648, 6.634], [5.498, 0.177, 0.1], [1.552, 10.349, 3.911], [2.687, 4.367, 6.013], [6.578, 5.896, 8.635]]}}, "run_times": ["melt and quench on the learned potential PET-MAD-S 1.6, 6 runs (100 to 103 atoms): 2,362 to 6,273 s each on 16 vCPUs (AMD EPYC, Intel Xeon).", "r²SCAN response to a field in our DFT code, 4 runs (100 to 103 atoms): 27 to 35 s each on one H100."]}